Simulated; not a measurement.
{"formula": "Ra2LuAmO6", "space_group": "Fm-3m", "property": "band gap", "method": {"name": "HSE06, without phonons or spin–orbit coupling", "program": "our DFT code", "known_error": "We have no test on such magnets, and in our tests on four magnetic dioxides of actinides HSE06 missed the measured gap by 0.3 eV on average."}, "notes": ["Whether the gap is direct is judged in the zone of the magnetic cell, which is twice as large as the crystal's primitive cell and folds its bands.", "With americium this gap may depend on the code: in our one test, of its diiodide, VASP's was 0.4 eV narrower than our DFT code's.", "Spin–orbit coupling, which is left out, splits a partly filled f shell, and may change this gap markedly.", "The remaining notes are on the crystal's structure and ground state.", "Nearly all the compounds of Am and Ra from which the hull is built are copies of like elements' compounds, so a missing competing phase is likelier than usual.", "A partly filled 5f shell has several states in r²SCAN, and a calculation can end in one that is up to 0.1 eV per atom above the lowest, with another gap and another ranking of the magnetic orders. In our tests against measurement, r²SCAN bound trivalent americium too weakly, by about 0.8 eV for each Am atom, and tetravalent by 0.4. So it can make americium divalent where it really isn't.", "r²SCAN puts the filled 5f levels of americium too high and the empty ones too low, so the real gap may be much wider than r²SCAN's, as it was by 1.5 to 2 eV in our tests of three dioxides.", "r²SCAN can choose the wrong magnetic order, or give one to a crystal that really has none."], "caution": "The crystal's structure or ground state is in some doubt; see the notes after the results.", "structure": {"cell": {"a": 8.679}, "sites": [["Ra", "8c", 0.25, 0.25, 0.25], ["Lu", "4a", 0, 0, 0], ["Am", "4b", 0.5, 0.5, 0.5], ["O", "24e", 0.2539, 0, 0]], "relaxed_in": "r²SCAN", "starting_structure": "a guess, made by putting other elements into another crystal's structure, with its cell estimated from like compounds, by learned potentials and a fit to DFT's volumes"}, "values": {"band_gap_eV": 3.06, "gap_type": "direct", "least_direct_gap_eV": 3.06, "band_gap_with_spin_orbit_eV": null}, "ground_state": {"method": "r²SCAN", "program": "our DFT code", "energy_above_hull_meV_per_atom": 0, "band_gap_eV": 1.54, "band_gap_with_spin_orbit_eV": 1.32, "magnetic_order": "antiferromagnetic"}, "notes_on_the_results": {"notes": ["HSE06 with spin–orbit coupling isn't set up here for magnets. The change that the coupling makes in r²SCAN would leave a gap of 2.84 eV, but what it does to this partly filled shell there needn't hold in HSE06.", "The remaining notes are on the crystal's structure and ground state.", "The ground state's moments on americium are the spins alone, without the orbital moments that spin–orbit coupling brings. The real moments on americium, and their order, may be quite different, or they may vanish."]}, "run_times": {"this_property": ["Our DFT code, HSE06 single point with band energies, 2 runs (20 atoms, 16 k-points, bands at 3 k-points, spin-polarised): 4.8 to 5.8 min each on 32 vCPUs (Intel Xeon).", "Our DFT code, PBEsol+U single point, 2 runs (20 atoms, 16 k-points, spin-polarised): 21 s each on 4 vCPUs (Intel Xeon).", "Our DFT code, PBEsol+U search for the lowest filling of the orbitals (20 atoms, 16 k-points, spin-polarised, light settings): 29 s on 4 vCPUs (Intel Xeon).", "Together these used 5.8 vCPU-hours."]}}